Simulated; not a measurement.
{"formula": "TiPd2Cu", "space_group": "I4/mmm", "property": "plasma frequency and Fermi velocity", "method": {"name": "r²SCAN", "program": "The DFT code and BoltzTraP2 26.3.1", "known_error": "In our tests on 28 metals, its plasma frequencies missed the measured ones by 13% in the median and were mostly too high, most of all in the magnets Fe and FeSn, at 1.7 and 2.6 times the measured."}, "notes": ["BoltzTraP2 interpolated the bands from 301 irreducible k-points. The sums over the Fermi surface are at 300 K, without spin–orbit coupling. The plasma frequency is Drude's, unscreened. All electrons are taken to have one mean free path λ, which isn't calculated. Correlations that make electrons heavier are left out."], "caution": "The crystal's structure or ground state is in some doubt; see the notes after the results.", "values": {"plasma_frequency_eV": 4.26, "rms_fermi_velocity_1e5_m_per_s": 4.58, "resistivity_times_mean_free_path_1e-16_ohm_m2": 13.2, "lowest_plasma_frequency_eV": 3.82, "highest_plasma_frequency_eV": 5.01, "resistivity_times_mean_free_path_along_best_axis_1e-16_ohm_m2": 9.3, "resistivity_times_mean_free_path_along_worst_axis_1e-16_ohm_m2": 16.6}, "structure": {"cell": {"a": 3.894, "c": 7.42}, "sites": [["Ti", "2a", 0, 0, 0], ["Pd", "4d", 0, 0.5, 0.25], ["Cu", "2b", 0, 0, 0.5]], "relaxed_in": "r²SCAN", "starting_structure": "a calculated one from the Alexandria database"}, "ground_state": {"method": "r²SCAN", "program": "dft", "energy_above_hull_meV_per_atom": 0, "magnetic_order": "none"}, "notes_on_the_results": {"notes": ["The plasma frequency is 3.82 eV in the ab plane and 5.01 along c, with a root mean square of 4.26. On their own k-mesh, these sums have 0.46 states per eV and atom at the Fermi level.", "The resistivity times λ is 16.6 × 10⁻¹⁶ Ω m² in the ab plane and 9.30 along c, with a harmonic mean of 13.2.", "The remaining notes are on the crystal's structure and ground state.", "Learned potentials relaxed some other structures of this formula and put them higher, and DFT didn't calculate them, so one may still be lower."]}, "run_times": {"this_property": ["r²SCAN single point with band energies, 3 runs (4 atoms, 800 k-points): from 12 s (bands at 163 k-points) to 14 s (bands at 320 k-points) on 4 vCPUs (AMD EPYC), summing to 40 s.", "BoltzTraP2, band interpolation and Boltzmann transport, 2 runs (4 atoms, 2 bands): 8 s (163 irreducible k-points) and 8 s (301 irreducible k-points) on 4 vCPUs (AMD EPYC).", "Together these used 3.7 vCPU-minutes."]}}